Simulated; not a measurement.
{"formula": "Zn5MnO4(BO3)2", "space_group": "Pmc2_1", "property": "electric field gradients and quadrupole couplings", "method": {"name": "r²SCAN+U (U = 1.7 eV on Mn)", "program": "dft", "known_error": "In our tests on 74 crystals, none a known magnet or with a U, 83 quadrupole couplings lay typically 10% from the measured ones, but small ones can be far off, and in four salts with nearly degenerate d orbitals Fe's Mössbauer splittings were mostly 1.6 to 3 times too large."}, "notes": ["The gradients are for atoms at rest. Vzz is the tensor's principal value of largest size. A coupling is the size of eQVzz/h, for the isotope's tabulated quadrupole moment Q (Stone, IAEA, INDC(NDS)-0833, 2021). A site's number counts its element's sites in the structure's order.", "The gradients are those of the magnetic state, whose order, uneven filling of the orbitals or slight distortion can give a site a gradient or an asymmetry that the structure's symmetry forbids. Where it makes a site's atoms differ, the largest is given. An NQR line leaves out the hyperfine field of that order, which would split it.", "The remaining notes are on the crystal's structure and ground state.", "r²SCAN+U can choose the wrong magnetic order, or give one to a crystal that really has none."], "caution": "Some of these results are doubtful; see the notes after them.", "values": {"sites": {"Zn1": {"Vzz_1e21_V_per_m2": -9.62, "asymmetry": 0.2, "isotope": "67Zn", "quadrupole_coupling_size_MHz": 28.4, "highest_NQR_line_MHz": 8.45}, "Zn2": {"Vzz_1e21_V_per_m2": -5.65, "asymmetry": 0.13, "isotope": "67Zn", "quadrupole_coupling_size_MHz": 16.7, "highest_NQR_line_MHz": 4.98}, "Zn3": {"Vzz_1e21_V_per_m2": -4.2, "asymmetry": 0.15, "isotope": "67Zn", "quadrupole_coupling_size_MHz": 12.4, "highest_NQR_line_MHz": 3.7}, "Zn4": {"Vzz_1e21_V_per_m2": 2.95, "asymmetry": 0.59, "isotope": "67Zn", "quadrupole_coupling_size_MHz": 8.7, "highest_NQR_line_MHz": 2.46}, "Zn5": {"Vzz_1e21_V_per_m2": 5.12, "asymmetry": 0.25, "isotope": "67Zn", "quadrupole_coupling_size_MHz": 15.1, "highest_NQR_line_MHz": 4.47}, "Mn": {"Vzz_1e21_V_per_m2": 2.45, "asymmetry": 0.72, "isotope": "55Mn", "quadrupole_coupling_size_MHz": 19.5, "highest_NQR_line_MHz": 5.41}, "B1": {"Vzz_1e21_V_per_m2": 2.71, "asymmetry": 0.1, "Vzz_axis": "along a", "isotope": "11B", "quadrupole_coupling_size_MHz": 2.66, "highest_NQR_line_MHz": 1.33}, "B2": {"Vzz_1e21_V_per_m2": 2.54, "asymmetry": 0.19, "Vzz_axis": "along a", "isotope": "11B", "quadrupole_coupling_size_MHz": 2.49, "highest_NQR_line_MHz": 1.25}, "O1": {"Vzz_1e21_V_per_m2": 4.24, "asymmetry": 0.88, "isotope": "17O", "quadrupole_coupling_size_MHz": 2.63, "highest_NQR_line_MHz": 0.708}, "O2": {"Vzz_1e21_V_per_m2": -1.63, "asymmetry": 0.88, "isotope": "17O", "quadrupole_coupling_size_MHz": 1.01, "highest_NQR_line_MHz": 0.272}, "O3": {"Vzz_1e21_V_per_m2": -5.32, "asymmetry": 0.38, "isotope": "17O", "quadrupole_coupling_size_MHz": 3.29, "highest_NQR_line_MHz": 0.961}, "O4": {"Vzz_1e21_V_per_m2": -7.39, "asymmetry": 0.44, "isotope": "17O", "quadrupole_coupling_size_MHz": 4.58, "highest_NQR_line_MHz": 1.32}, "O5": {"Vzz_1e21_V_per_m2": 4.85, "asymmetry": 0.98, "isotope": "17O", "quadrupole_coupling_size_MHz": 3.0, "highest_NQR_line_MHz": 0.797}, "O6": {"Vzz_1e21_V_per_m2": -5.86, "asymmetry": 0.92, "isotope": "17O", "quadrupole_coupling_size_MHz": 3.62, "highest_NQR_line_MHz": 0.971}, "O7": {"Vzz_1e21_V_per_m2": 6.17, "asymmetry": 0.52, "isotope": "17O", "quadrupole_coupling_size_MHz": 3.82, "highest_NQR_line_MHz": 1.09}, "O8": {"Vzz_1e21_V_per_m2": 4.84, "asymmetry": 0.7, "isotope": "17O", "quadrupole_coupling_size_MHz": 3.0, "highest_NQR_line_MHz": 0.833}, "O9": {"Vzz_1e21_V_per_m2": 6.66, "asymmetry": 0.32, "isotope": "17O", "quadrupole_coupling_size_MHz": 4.12, "highest_NQR_line_MHz": 1.21}, "O10": {"Vzz_1e21_V_per_m2": 6.62, "asymmetry": 0.54, "isotope": "17O", "quadrupole_coupling_size_MHz": 4.1, "highest_NQR_line_MHz": 1.17}}}, "structure": {"cell": {"a": 3.032, "b": 9.362, "c": 12.264}, "sites": [["Zn", "2a", 0, 0.2423, 0], ["Zn", "2a", 0, 0.2451, 0.2798], ["Zn", "2a", 0, 0.2411, 0.5606], ["Zn", "2b", 0.5, 0.0197, 0.16], ["Zn", "2b", 0.5, 0.229, 0.7749], ["Mn", "2b", 0.5, 0.4939, 0.3971], ["B", "2b", 0.5, 0.0261, 0.418], ["B", "2b", 0.5, 0.4891, 0.1442], ["O", "2a", 0, 0.131, 0.702], ["O", "2a", 0, 0.1555, 0.1371], ["O", "2a", 0, 0.367, 0.4239], ["O", "2a", 0, 0.3761, 0.8669], ["O", "2b", 0.5, 0.0983, 0.5152], ["O", "2b", 0.5, 0.1038, 0.3235], ["O", "2b", 0.5, 0.1231, 0.9186], ["O", "2b", 0.5, 0.3662, 0.6429], ["O", "2b", 0.5, 0.4133, 0.2426], ["O", "2b", 0.5, 0.4157, 0.0454]], "relaxed_in": "r²SCAN+U (U = 1.7 eV on Mn)", "starting_structure": "a calculated one from the Materials Project"}, "ground_state": {"method": "r²SCAN+U", "program": "dft", "energy_above_hull_meV_per_atom": 77, "magnetic_order": "ferromagnetic", "kind_of_order_is_decided_in_this_method": false}, "notes_on_the_results": {"notes": ["By Löwdin's projections, B1's p orbital along the axis of Vzz holds 0.54 electrons, and the two across it 0.64 each on average; B2's p orbital along the axis of Vzz holds 0.54 electrons, and the two across it 0.63 each on average. These counts move charge from anions to cations, so they compare only between sites with like neighbours, and to about 0.03 electron. In our tests an imbalance of under 0.2 electron followed the gradient poorly.", "At Zn1, Zn2, Zn3, Zn4, Zn5, Mn, O1, O2, O3, O4, O5, O6, O7, O8, O9 and O10, a coarser mesh of k-points may change the gradient by up to a quarter, or by 0.04 × 10²¹ V/m² where it is small.", "Where the asymmetry is near 1, Vzz's sign and axis say little.", "The remaining notes are on the crystal's structure and ground state.", "The magnetic order is undecided, since the lowest states are too close to rank with confidence.", "The electrons with a U may settle in several states, and this is the lowest that a search found in this cell.", "The ground state's Fermi level lies about 1.4 eV below a gap of about 0.4 eV, with 4 holes between them for every 36 atoms.", "The crystal comes out as a metal with its U, which suits insulators: a U favours moments, and an order of charges or orbitals that would open a gap can be missed."]}, "run_times": {"this_property": ["r²SCAN+U single point with electric field gradients, 2 runs (36 atoms, spin-polarised): 1.9 min (168 k-points) and 4.4 min (288 k-points) on 16 vCPUs (Intel Xeon).", "r²SCAN+U single point (36 atoms, 256 k-points, spin-polarised): 5.3 min on 16 vCPUs (Intel Xeon).", "Together these used 3.1 vCPU-hours."]}}